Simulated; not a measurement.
{"formula": "BaFeCd2H8", "space_group": "P-3m1", "property": "Mössbauer parameters", "of": {"nucleus": "57Fe"}, "method": {"name": "r²SCAN", "program": "dft", "known_error": "In our tests its isomer shifts missed 37 measured ones by 0.07 mm/s on average, and its splittings were typically a quarter off, but far more in FeSi, FeP and FeSe and where d orbitals are nearly degenerate."}, "notes": ["The parameters are for atoms at rest. Velocities are for the γ ray of 14.41 keV. The splitting has the sign of eQVzz, for the excited level's tabulated quadrupole moment Q of +160 mb (Stone, IAEA, INDC(NDS)-0833, 2021).", "The isomer shift is against α-iron, at room temperature, from the density at the nucleus by a straight line that is fitted to the measured shifts of 37 sites.", "The remaining notes are on the crystal's structure and ground state.", "The gap in r²SCAN is typically 20 to 30% too narrow, by our tests.", "r²SCAN puts the magnetic metals Cr, Fe and Co too low in energy beside many of their compounds, so this crystal's energy above the hull may be too high."], "structure": {"cell": {"a": 4.698, "c": 6.891}, "sites": [["Ba", "1a", 0, 0, 0], ["Fe", "1b", 0, 0, 0.5], ["Cd", "2d", "1/3", "2/3", 0.3716], ["H", "2d", "1/3", "2/3", 0.094], ["H", "6i", 0.1504, 0.8496, 0.6421]], "relaxed_in": "r²SCAN", "starting_structure": "a calculated one from the Alexandria database"}, "values": {"sites": {"Fe": {"isomer_shift_mm_per_s": 0.06, "quadrupole_splitting_mm_per_s": -0.27, "Vzz_1e21_V_per_m2": -1.62, "asymmetry": 0, "Vzz_axis": "along c"}}}, "ground_state": {"method": "r²SCAN", "program": "dft", "energy_above_hull_meV_per_atom": 38, "magnetic_order": "none"}, "notes_on_the_results": {"notes": ["By Löwdin's projections, Fe's d orbitals hold 7.26 electrons, and dxy + dx²−y² − (dxz + dyz)/2 − dz² is +0.11, with z along the axis of Vzz. These counts move charge from anions to cations, so they compare only between sites with like neighbours, and to about 0.03 electron. A positive imbalance makes Vzz more positive, but uneven p orbitals, which aren't counted, often outweigh it."]}, "run_times": {"this_property": ["r²SCAN single point with electric field gradients (12 atoms, 384 k-points): 10 s on 4 vCPUs (Intel Xeon).", "r²SCAN single point (12 atoms, 384 k-points): 10 s on 4 vCPUs (Intel Xeon).", "Together these used 80 vCPU-seconds."]}}